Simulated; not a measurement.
{"material": "amorphous Al₀.₆P₀.₄O₁.₉ on GaN", "family": "amorphous insulators on GaN and silicon carbide", "design": {"channel": "GaN", "host": "Al", "guest": "P", "share": 0.4, "nitrogen": 0}, "what": "one cell of amorphous Al₀.₆P₀.₄O₁.₉", "formula": "Al24O76P16", "method": "Quenched from the melt with the learned potential PET-MAD, which also gave the vibrations, and relaxed with its cell in r²SCAN (our DFT code). The gap with vibrations is from one snapshot, so its difference from the gap at rest is noisy. A gap is at Γ. It passes over one filled level for every 20 anions, and up to as many empty ones that are spread over fewer than ten atoms. The optical permittivity is from r²SCAN in VASP.", "check_against_measurements": {"summary": "Barriers for holes were compared with 18 photoemission values from three groups, mostly of simple oxides on GaN. A change of insulator within one group's values was 0.63 eV off, against 1.03 eV for predicting no change, but among the metal oxides alone it was hardly better than predicting no change. Barriers for electrons failed the same check (1.6 eV off, no better than no change), and oxynitrides, the interface's own dipole and the other properties are unchecked.", "properties": {"barrier for holes": {"bar": "missed, with an error in a change of 0.63 eV, where 0.5 was allowed and predicting no change gives 1.03", "least_change_taken_as_resolved": "0.65 eV"}}, "failed": {"barrier for electrons": "an error in a change of 1.63 eV, against a bar of 0.50 and 1.60 for predicting no change"}}, "known_limit": "Against 12 measured cases on GaN and SiC, ten of this method's conduction edges were within about 0.8 eV, as often high as low. MgO's was about 3 eV too low, and that of an oxide of Al and Ti 1.5 eV too high. So a change in the barrier for electrons between insulators was no better than predicting none.", "caveats": ["By our own rule, a cell is partly crystallised if its cations' strongest Bragg peak is over half a perfect crystal's. Glassy ones have 0.15 to 0.4 of it, and some lie between.", "The hybrid's gaps of these glasses can miss those of real films by about 2 eV either way. Silica's is 9.9 eV against a measured 8.9 (Afanas'ev and Stesmans, 2000), and MgO's barriers on GaN are 2.3 eV for holes and 0.1 for electrons, against a measured 1.2 and 2.8 (Supardan and colleagues, 2019)."], "quench_ps": 13.8, "partly_crystallised": false, "density_g_cm3": 2.363, "optical_permittivity_zz": 2.217, "gap_ev": {"r2scan": 5.245, "hse06": 6.336, "dielectric_dependent_pbe0": 9.175, "dielectric_dependent_pbe0_with_vibrations": 8.647}, "cations": {"Al": {"anions_around": 4.25, "median_bond_angstrom": 1.776}, "P": {"anions_around": 4.0, "median_bond_angstrom": 1.528}}, "largest_force_left_ev_angstrom": 0.043, "structure_from_learned_potential": {"lattice_angstrom": [[11.871, 0.0, 0.0], [0.0, 11.871, 0.0], [0.0, 0.0, 11.871]], "sites_fractional": [["O", 0.3083, 0.1694, 0.1607], ["P", 0.0528, 0.1379, 0.5338], ["O", 0.6591, 0.4381, 0.666], ["Al", 0.9793, 0.91, 0.6338], ["Al", 0.9393, 0.7253, 0.0372], ["O", 0.1388, 0.4681, 0.995], ["O", 0.8115, 0.586, 0.6971], ["Al", 0.408, 0.2043, 0.2621], ["Al", 0.5334, 0.5221, 0.6931], ["O", 0.4697, 0.417, 0.7798], ["O", 0.6463, 0.5241, 0.1451], ["O", 0.6872, 0.8639, 0.4431], ["O", 0.0279, 0.4628, 0.6068], ["O", 0.3695, 0.0482, 0.9564], ["P", 0.4154, 0.4268, 0.8945], ["O", 0.9446, 0.4054, 0.9679], ["O", 0.6427, 0.9647, 0.623], ["P", 0.3605, 0.0872, 0.7171], ["O", 0.6374, 0.8654, 0.0538], ["O", 0.3255, 0.3207, 0.5569], ["O", 0.4579, 0.3496, 0.2587], ["P", 0.7592, 0.4995, 0.4111], ["O", 0.6683, 0.4192, 0.3716], ["Al", 0.134, 0.8945, 0.0639], ["O", 0.9121, 0.0878, 0.2288], ["O", 0.8619, 0.9934, 0.9911], ["Al", 0.003, 0.3426, 0.6841], ["Al", 0.9756, 0.4147, 0.3014], ["O", 0.5027, 0.4404, 0.9866], ["P", 0.0849, 0.5222, 0.5089], ["O", 0.0768, 0.4495, 0.4019], ["Al", 0.7618, 0.1051, 0.9589], ["P", 0.3357, 0.7718, 0.0845], ["O", 0.7968, 0.2341, 0.9136], ["O", 0.8462, 0.9567, 0.5492], ["Al", 0.5939, 0.7873, 0.9256], ["O", 0.0041, 0.1052, 0.415], ["O", 0.8585, 0.4999, 0.3302], ["O", 0.5243, 0.8902, 0.8365], ["O", 0.3466, 0.1047, 0.5819], ["P", 0.3021, 0.2059, 0.5101], ["O", 0.4866, 0.103, 0.7384], ["P", 0.5956, 0.1881, 0.131], ["O", 0.5741, 0.6615, 0.0067], ["Al", 0.1629, 0.1485, 0.1233], ["O", 0.2824, 0.1766, 0.7618], ["Al", 0.5509, 0.649, 0.162], ["P", 0.0212, 0.4693, 0.0467], ["O", 0.8902, 0.7491, 0.3695], ["O", 0.0689, 0.0355, 0.6029], ["O", 0.7525, 0.7839, 0.6216], ["O", 0.5367, 0.1376, 0.2366], ["P", 0.38, 0.4644, 0.2585], ["Al", 0.602, 0.4154, 0.2365], ["O", 0.1947, 0.1975, 0.9888], ["O", 0.095, 0.1982, 0.2469], ["O", 0.1707, 0.1925, 0.5018], ["O", 0.9099, 0.9441, 0.7557], ["O", 0.7308, 0.7913, 0.8539], ["Al", 0.2066, 0.2628, 0.8591], ["O", 0.812, 0.4539, 0.5278], ["O", 0.9631, 0.7642, 0.8948], ["O", 0.1437, 0.6655, 0.8543], ["O", 0.43, 0.7405, 0.1645], ["O", 0.5016, 0.2173, 0.0474], ["O", 0.7979, 0.7312, 0.0717], ["O", 0.586, 0.6433, 0.7583], ["O", 0.0828, 0.0267, 0.1029], ["O", 0.0143, 0.6305, 0.4926], ["Al", 0.3358, 0.4726, 0.5188], ["Al", 0.3856, 0.9274, 0.8831], ["Al", 0.8219, 0.9161, 0.8611], ["O", 0.2523, 0.6756, 0.0638], ["O", 0.2653, 0.8713, 0.1277], ["O", 0.3264, 0.9674, 0.7455], ["O", 0.6575, 0.2966, 0.1657], ["O", 0.3346, 0.5267, 0.8898], ["O", 0.9851, 0.5916, 0.0634], ["Al", 0.7186, 0.6993, 0.7359], ["P", 0.7265, 0.8197, 0.1333], ["Al", 0.822, 0.371, 0.8945], ["P", 0.7345, 0.8974, 0.5604], ["O", 0.4502, 0.5302, 0.577], ["O", 0.9214, 0.2776, 0.3276], ["O", 0.3484, 0.184, 0.3946], ["O", 0.0784, 0.8144, 0.7197], ["O", 0.4835, 0.547, 0.262], ["O", 0.0031, 0.8373, 0.1073], ["O", 0.2064, 0.5427, 0.5416], ["O", 0.1477, 0.8659, 0.9176], ["O", 0.0995, 0.7445, 0.3294], ["O", 0.7117, 0.617, 0.4271], ["O", 0.6645, 0.7477, 0.2314], ["Al", 0.2181, 0.5853, 0.9538], ["Al", 0.5949, 0.9977, 0.7585], ["Al", 0.9286, 0.9731, 0.1258], ["P", 0.7809, 0.4693, 0.6587], ["O", 0.0232, 0.8359, 0.5091], ["O", 0.7311, 0.4804, 0.9069], ["O", 0.3439, 0.3177, 0.9182], ["O", 0.7075, 0.0227, 0.848], ["O", 0.8575, 0.3829, 0.727], ["O", 0.3069, 0.4662, 0.1595], ["O", 0.679, 0.1058, 0.0815], ["Al", 0.7449, 0.7518, 0.3693], ["Al", 0.3595, 0.1797, 0.0139], ["O", 0.0971, 0.316, 0.786], ["O", 0.0214, 0.414, 0.1632], ["Al", 0.6287, 0.5218, 0.9956], ["P", 0.0125, 0.7493, 0.4165], ["P", 0.0836, 0.7799, 0.8409], ["P", 0.9806, 0.1685, 0.2978], ["O", 0.324, 0.4618, 0.3727], ["O", 0.9842, 0.2318, 0.5848], ["O", 0.3871, 0.8044, 0.9683], ["O", 0.8004, 0.9045, 0.1927]]}, "structure_after_r2scan": {"lattice_angstrom": [[11.919, -0.067, -0.258], [-0.067, 11.882, 0.016], [-0.258, 0.016, 11.71]], "sites_fractional": [["O", 0.312, 0.1585, 0.1628], ["P", 0.0518, 0.1416, 0.537], ["O", 0.6567, 0.4524, 0.6618], ["Al", 0.9808, 0.9131, 0.6356], ["Al", 0.9413, 0.7226, 0.0366], ["O", 0.1358, 0.4667, 0.9979], ["O", 0.8181, 0.5888, 0.7019], ["Al", 0.4092, 0.2019, 0.2681], ["Al", 0.5376, 0.5318, 0.7073], ["O", 0.4814, 0.4242, 0.7948], ["O", 0.6513, 0.5267, 0.1502], ["O", 0.6886, 0.867, 0.4348], ["O", 0.0275, 0.4606, 0.6064], ["O", 0.3731, 0.04, 0.9528], ["P", 0.415, 0.4238, 0.9023], ["O", 0.9372, 0.432, 0.9559], ["O", 0.6432, 0.9594, 0.6204], ["P", 0.3576, 0.0832, 0.7148], ["O", 0.6427, 0.8578, 0.0387], ["O", 0.3314, 0.3257, 0.561], ["O", 0.4557, 0.3472, 0.2661], ["P", 0.7565, 0.5015, 0.4084], ["O", 0.662, 0.421, 0.3744], ["Al", 0.1341, 0.8942, 0.064], ["O", 0.9151, 0.0882, 0.2237], ["O", 0.8605, 0.0003, 0.9912], ["Al", 0.9972, 0.3421, 0.6844], ["Al", 0.9698, 0.416, 0.2976], ["O", 0.4964, 0.4373, 0.0053], ["P", 0.0836, 0.5243, 0.5112], ["O", 0.0728, 0.4573, 0.3991], ["Al", 0.7577, 0.1093, 0.9658], ["P", 0.3371, 0.7694, 0.0816], ["O", 0.8017, 0.2375, 0.9258], ["O", 0.8447, 0.964, 0.5502], ["Al", 0.601, 0.771, 0.9048], ["O", 0.0096, 0.1057, 0.4135], ["O", 0.8524, 0.4969, 0.3277], ["O", 0.5243, 0.8833, 0.8299], ["O", 0.3424, 0.1069, 0.5787], ["P", 0.2983, 0.2131, 0.5119], ["O", 0.4843, 0.099, 0.7373], ["P", 0.5941, 0.1876, 0.1367], ["O", 0.572, 0.6556, 0.0003], ["Al", 0.1658, 0.1476, 0.1248], ["O", 0.2801, 0.1701, 0.76], ["Al", 0.5522, 0.65, 0.1567], ["P", 0.0201, 0.4751, 0.0469], ["O", 0.8908, 0.746, 0.3649], ["O", 0.0715, 0.0396, 0.6076], ["O", 0.7588, 0.7839, 0.6136], ["O", 0.5386, 0.1388, 0.2444], ["P", 0.3763, 0.4594, 0.2597], ["Al", 0.595, 0.4177, 0.2351], ["O", 0.199, 0.1897, 0.987], ["O", 0.0979, 0.2004, 0.2454], ["O", 0.1665, 0.2065, 0.5134], ["O", 0.9167, 0.9473, 0.7597], ["O", 0.7406, 0.8015, 0.8486], ["Al", 0.2073, 0.2562, 0.8562], ["O", 0.8108, 0.4587, 0.5289], ["O", 0.9657, 0.7449, 0.8912], ["O", 0.1502, 0.6623, 0.8514], ["O", 0.4388, 0.7471, 0.1607], ["O", 0.4991, 0.2119, 0.0484], ["O", 0.8009, 0.724, 0.069], ["O", 0.5989, 0.6569, 0.77], ["O", 0.0857, 0.0254, 0.1047], ["O", 0.0159, 0.6347, 0.4999], ["Al", 0.337, 0.4797, 0.5264], ["Al", 0.3889, 0.9205, 0.8783], ["Al", 0.8209, 0.9315, 0.8567], ["O", 0.2605, 0.6654, 0.07], ["O", 0.2667, 0.8656, 0.127], ["O", 0.3243, 0.9623, 0.739], ["O", 0.6531, 0.2993, 0.1691], ["O", 0.3317, 0.5198, 0.8911], ["O", 0.9989, 0.5972, 0.0788], ["Al", 0.7335, 0.706, 0.7343], ["P", 0.7306, 0.8152, 0.1244], ["Al", 0.8161, 0.3733, 0.8937], ["P", 0.7356, 0.8996, 0.5558], ["O", 0.4451, 0.5447, 0.595], ["O", 0.9246, 0.2767, 0.3245], ["O", 0.335, 0.1919, 0.3931], ["O", 0.0719, 0.8081, 0.7172], ["O", 0.4795, 0.5418, 0.2459], ["O", 0.0034, 0.8383, 0.1048], ["O", 0.206, 0.5424, 0.5464], ["O", 0.1416, 0.8616, 0.918], ["O", 0.0998, 0.7443, 0.3349], ["O", 0.7122, 0.6195, 0.4225], ["O", 0.668, 0.7479, 0.2241], ["Al", 0.2193, 0.5797, 0.9554], ["Al", 0.5918, 0.9942, 0.7542], ["Al", 0.9318, 0.9723, 0.1254], ["P", 0.7802, 0.4746, 0.6585], ["O", 0.0187, 0.8429, 0.5069], ["O", 0.7153, 0.4715, 0.9039], ["O", 0.3457, 0.3123, 0.9142], ["O", 0.705, 0.0322, 0.8445], ["O", 0.8525, 0.3833, 0.7268], ["O", 0.2931, 0.4481, 0.1652], ["O", 0.6777, 0.1074, 0.0887], ["Al", 0.7469, 0.7539, 0.3647], ["Al", 0.3589, 0.1681, 0.0146], ["O", 0.0947, 0.3115, 0.7867], ["O", 0.0104, 0.4074, 0.1576], ["Al", 0.6261, 0.516, 0.0005], ["P", 0.0125, 0.7508, 0.4184], ["P", 0.082, 0.7714, 0.8398], ["P", 0.9848, 0.1699, 0.2944], ["O", 0.3343, 0.4728, 0.3784], ["O", 0.977, 0.2305, 0.5835], ["O", 0.3753, 0.7981, 0.9602], ["O", 0.805, 0.9009, 0.1866]]}, "run_times": ["r²SCAN and HSE06 on the channel's crystal in our DFT code (4 atoms): 11 s on 16 vCPUs (Intel Xeon).", "melt, quench and vibrations of the glass with PET-MAD, 6 runs (116 atoms): 2,844 to 3,034 s each on 4 vCPUs (AMD EPYC).", "r²SCAN relaxation of the glass in our DFT code, with no result: 338 s on 16 vCPUs (AMD EPYC).", "r²SCAN relaxation of the glass in our DFT code, 5 runs (116 atoms): 113 to 223 s each on 16 vCPUs (AMD EPYC).", "levels of the glass in our DFT code, once with HSE06 and twice with dielectric-dependent PBE0, 5 runs (116 atoms): 289 to 526 s each on 16 vCPUs (AMD EPYC, Intel Xeon).", "melt and quench of the insulator on the channel with PET-MAD, 10 runs (299 atoms): 737 to 2,264 s each on 16 vCPUs (AMD EPYC, Intel Xeon).", "r²SCAN relaxation of the stack in our DFT code, 10 runs (389 atoms): 384 to 886 s each on 16 vCPUs (AMD EPYC, Intel Xeon)."]}